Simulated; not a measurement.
{"formula": "Ca2Fe(PO4)2·2H2O", "space_group": "P-1", "property": "altermagnetism and spin splitting", "method": {"name": "r²SCAN+U (U = 2.5 eV on Fe)", "program": "dft", "known_error": "Its classing of a given order agreed with a second analysis for all 137 antiferromagnets in our tests, so it is as sure as the calculated order and structure."}, "notes": ["In the calculated order, spins are opposed in all of the Fe–Fe pairs at 5.48 Å and in none at 5.72 Å. The real crystal's pattern can be another.", "The remaining notes are on the crystal's structure and ground state.", "In our tests on oxides, the gap in r²SCAN with a U missed measured ones by 0.5 eV on average, and was about as often too wide as too narrow.", "r²SCAN+U can choose the wrong magnetic order, or give one to a crystal that really has none."], "values": {"is_altermagnet": false, "largest_spin_moment_within_a_sphere_μB": 3.52}, "structure": {"cell": {"a": 5.477, "b": 5.721, "c": 6.543, "alpha": 90.13, "beta": 77.42, "gamma": 71.71}, "sites": [["Ca", "2i", 0.3345, 0.4019, 0.7685], ["Fe", "1a", 0, 0, 0], ["H", "2i", 0.0818, 0.7208, 0.3367], ["H", "2i", 0.1879, 0.0665, 0.5706], ["P", "2i", 0.3497, 0.2404, 0.2335], ["O", "2i", 0.0673, 0.1551, 0.7045], ["O", "2i", 0.1175, 0.2968, 0.1188], ["O", "2i", 0.3009, 0.4551, 0.3981], ["O", "2i", 0.3819, 0.9966, 0.3328], ["O", "2i", 0.3998, 0.7588, 0.9332]], "relaxed_in": "r²SCAN+U (U = 2.5 eV on Fe)", "starting_structure": "a calculated one from the Materials Project"}, "ground_state": {"method": "r²SCAN+U", "program": "dft", "energy_above_hull_meV_per_atom": 0, "magnetic_order": "antiferromagnetic"}, "notes_on_the_results": {"notes": ["It isn't an altermagnet, since a translation takes one spin's atoms to the other's, which makes the two spins' bands the same at every k-point. None of the orders that were searched is one."]}}